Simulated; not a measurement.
{"film": "amorphous In–Zn oxide (In:Zn = 1:1)", "defect": "an oxygen vacancy", "method": "Plane-wave PAW DFT in VASP 6.6.1, with the potentials In_d, Ga_d_GW, Zn, O and H, at 450 eV, in a periodic amorphous cell of about 72 metal atoms, made self-consistent at the one k-point (¼, ¼, ¼). Each run begins with a rough one in PBEsol, which in a charged cell gives a BRMIX warning, as it starts from neutral atoms. Every run is a single point at a structure that r²SCAN relaxed in our DFT code, in a cell that a learned potential had quenched. A defect's structure is a minimum from a search about one site. It needn't be the lowest there, nor its charge the stable one. The cell has one defect for about 100 O, and a uniform background cancels any charge. Its O are matched to the perfect film's by the least movement, which also names any vacant site, and a distance from the defect is from the nearest of that site and its H. r²SCAN and LAK are meta-GGAs, and HSE06 is a screened hybrid. A hyperfine coupling, as ESR or ENDOR sees it, is between the cell's one unpaired electron and a nucleus, with the atoms at rest, scalar relativity and no spin–orbit coupling. It has an isotropic (Fermi contact) part and a dipolar one, and its principal values include both. The core's polarisation is included for O, and left out for the metals. The nuclear g-factors are 5.586 for ¹H, −0.758 for ¹⁷O, 1.231 for ¹¹⁵In, 1.344 for ⁶⁹Ga and 0.350 for ⁶⁷Zn, from PySCF's table. An atom's spin is that within its own sphere, so the atoms' spins add up to less than one, and H's small sphere holds only about 37% of a neutral H atom's. The spread is the share of the atoms over which the spin lies, by the participation ratio of their spins' sizes. The pattern's standard deviation is that in field of all the ESR lines together, resolved splittings included, from the couplings of all the cell's In, Ga and H, taken as those isotopes, over all directions, at a g of 2 and in a much greater field. It isn't one line's width, and where one nucleus gives most of it, ESR may see separate lines. In, Ga and Zn count as bonded to O within 2.65, 2.35 and 2.5 Å, and to H within 2.45, 2.2 and 2.25, and H to O within 1.3.", "film's_making": "The film is modelled by 7 cubic, periodic and stoichiometric cells of 162 atoms, with no surface and no hydrogen of their own. A learned potential cooled each from a melt, at 10 K/ps from 1,900 to 700 K, at no pressure. 5 more of this film's cells were dropped for beginning to crystallise. r²SCAN relaxed the cells to zero pressure, though a cube keeps a shear stress of about 1 GPa, and aged them: it put a vacancy (neutral, and +2) or a proton at each O, or a hydride beside each metal atom, relaxed, undid that and relaxed again, and kept any form that was over 0.04 eV lower with no O–O or metal–metal bond. A wider search can still find lower ones. A sputtered or ALD film isn't made so, and its structure may differ.", "known_errors": "Such a form is almost never the stable one, and many sites have none. Of about 2,100, 99% lay over the mean of the two neighbouring charges in HSE06, and a neutral H atom by 1.7 to 3.2 eV. In eight small radicals in r²SCAN, each element's largest principal values were on average within 3% of those of PySCF with all electrons. In another, whose spin lies in a p orbital of O, r²SCAN's isotropic part there was 50% too large, and HSE06's 4%. At a Zn with spin in its d shell, the core's term that is left out can exceed the isotropic coupling. In six defects' cells in r²SCAN, four k-points moved the largest isotropic coupling by at most 3%, though in three the gap closed, so a larger cell, which wasn't tried, might not hold the electron so. LAK's and HSE06's values are at r²SCAN's structure, and would differ at their own. No second code has repeated a film.", "lab_check": "Against the largest principal values at ten nuclei, of interstitial Zn in ZnSe, H in CaF₂, muonium in MgO and the radicals ZnH, GaO and InO, HSE06's median miss was 5%, with eight within 30%, which passes our bars of 15% and three quarters. r²SCAN's was 5%, and LAK's 6%. But the only Ga and In among them, in GaO and InO, were 46 and 68% too small in HSE06, 30 and 44% in r²SCAN, and 10 and 12% in LAK. We found no measured coupling of a vacancy, or in a film.", "series": "Hyperfine couplings: oxygen vacancies in amorphous In–Zn oxide (In:Zn = 1:1)", "cell": {"name": "cell 4, site 139", "atoms_with_no_defect": "In36 Zn36 O90", "side_Å": 12.76, "film's_density_g/cm³": 6.32}, "charge": "+1", "metals_about_the_vacant_site_in_the_perfect_film": "In2Zn3", "atoms_within_4_Å_of_the_defect_or_described_below,_by_their_numbers_in_this_cell,_xyz_in_Å": "the vacant site: 0.00 0.00 0.00; Zn 50: 1.44 0.70 0.99; In 25: 0.33 1.13 -1.84; Zn 47: 0.61 -2.25 0.48; Zn 55: -2.06 -0.95 -1.23; In 23: -1.39 -0.47 2.19; O 140: -0.56 -2.54 -0.90; O 98: 0.56 0.28 2.70; O 121: -2.70 -0.90 0.59; O 85: -1.73 0.78 -2.23; O 79: 1.50 -0.67 -2.54; O 143: -1.75 1.66 1.99; O 158: 3.14 0.28 0.19; O 100: -0.46 -2.34 2.15; O 97: -0.35 3.12 -0.85; Zn 39: -1.98 2.65 0.36; O 135: 2.19 -2.12 1.40; O 124: 1.58 2.57 1.61; Zn 48: 3.29 -0.57 -1.57; O 89: 1.99 2.49 -2.00; In 15: 0.43 -2.59 -2.74; In 19: -0.02 2.40 3.15; In 2: -1.46 4.88 -1.43; In 32: 1.06 3.81 -3.43", "about_this_form": ["In r²SCAN this form's highest filled level lies over the conduction edge or within 0.6 eV of it, so in a larger cell the band may take its electrons."], "electrons": "one more than O²⁻, OH⁻, H⁻ and H₂ need", "spin's_spread": {"r²SCAN": 0.085, "LAK": 0.075, "HSE06": 0.068}, "atom_with_the_most_spin_in_its_sphere": {"r²SCAN": "In 25", "LAK": "In 25", "HSE06": "In 25"}, "nuclei,_which_are_any_H_and_the_atoms_with_the_most_spin_or_contact_density": [{"nucleus": "¹¹⁵In of atom 25", "neighbours": "O at 2.12, 2.15, 2.19, 2.26 and 2.32 Å; nearest metal Zn at 3.04 Å", "from_the_defect_Å": 2.18, "in_the_perfect_film": "O at 2.12, 2.14, 2.15, 2.23, 2.28 and 2.34 Å; nearest metal Zn at 3.05 Å", "moved_from_there_Å": 0.07, "spin_in_s,_p_and_d": {"r²SCAN": "0.058 0.048 0.009", "LAK": "0.062 0.054 0.008", "HSE06": "0.069 0.050 0.010"}, "isotropic_coupling_MHz": {"r²SCAN": 1737, "LAK": 1727, "HSE06": 1919}, "principal_values_MHz": {"r²SCAN": [1679, 1682, 1849], "LAK": [1663, 1666, 1853], "HSE06": [1856, 1858, 2043]}}, {"nucleus": "⁶⁷Zn of atom 50", "neighbours": "O at 1.93, 1.96 and 1.97 Å; nearest metal In at 3.07 Å", "from_the_defect_Å": 1.89, "in_the_perfect_film": "O at 1.95, 1.96, 1.97 and 2.01 Å; nearest metal Zn at 2.88 Å", "moved_from_there_Å": 0.1, "spin_in_s,_p_and_d": {"r²SCAN": "0.028 0.039 0.013", "LAK": "0.030 0.042 0.012", "HSE06": "0.031 0.040 0.011"}, "isotropic_coupling_MHz": {"r²SCAN": 128, "LAK": 129, "HSE06": 131}, "principal_values_MHz": {"r²SCAN": [118, 122, 143], "LAK": [118, 122, 146], "HSE06": [121, 125, 147]}}, {"nucleus": "¹⁷O of atom 79", "neighbours_(and_how_many_O_each_metal_has)": "Zn at 2.04 Å (4 O), In at 2.21 Å (5 O), In at 2.26 Å (5 O), In at 2.34 Å (6 O)", "from_the_defect_Å": 3.02, "in_the_perfect_film": "Zn at 2.05 Å (4 O), In at 2.22 Å (5 O), In at 2.28 Å (6 O), In at 2.28 Å (6 O)", "moved_from_there_Å": 0.05, "spin_in_s,_p_and_d": {"r²SCAN": "0.005 0.044 0.000", "LAK": "0.005 0.047 0.000", "HSE06": "0.006 0.044 0.000"}, "isotropic_coupling_MHz": {"r²SCAN": -47.5, "LAK": -47.7, "HSE06": -51.1}, "principal_values_MHz": {"r²SCAN": [-39.1, -39.3, -64.0], "LAK": [-39.3, -39.4, -64.3], "HSE06": [-42.2, -42.3, -68.6]}}, {"nucleus": "¹⁷O of atom 158", "neighbours_(and_how_many_O_each_metal_has)": "Zn at 1.93 Å (3 O), Zn at 1.97 Å (4 O), Zn at 1.97 Å (4 O), In at 2.30 Å (6 O)", "from_the_defect_Å": 3.16, "in_the_perfect_film": "Zn at 1.95 Å (4 O), Zn at 1.96 Å (4 O), Zn at 1.96 Å (4 O), In at 2.28 Å (6 O)", "moved_from_there_Å": 0.04, "spin_in_s,_p_and_d": {"r²SCAN": "0.004 0.046 0.000", "LAK": "0.004 0.048 0.000", "HSE06": "0.004 0.043 0.000"}, "isotropic_coupling_MHz": {"r²SCAN": -33.6, "LAK": -36.5, "HSE06": -33.8}, "principal_values_MHz": {"r²SCAN": [-24.6, -24.8, -51.4], "LAK": [-27.7, -27.7, -54.2], "HSE06": [-25.1, -25.3, -51.0]}}, {"nucleus": "¹¹⁵In of atom 2", "neighbours": "O at 2.07, 2.11, 2.16, 2.16 and 2.25 Å; nearest metal Zn at 2.91 Å", "from_the_defect_Å": 5.29, "in_the_perfect_film": "O at 2.07, 2.11, 2.15, 2.16 and 2.25 Å; nearest metal Zn at 2.90 Å", "moved_from_there_Å": 0.01, "spin_in_s,_p_and_d": {"r²SCAN": "0.003 0.002 0.001", "LAK": "0.003 0.003 0.001", "HSE06": "0.004 0.002 0.001"}, "isotropic_coupling_MHz": {"r²SCAN": 101, "LAK": 85, "HSE06": 95}, "principal_values_MHz": {"r²SCAN": [97, 98, 107], "LAK": [81, 82, 91], "HSE06": [92, 92, 102]}}, {"nucleus": "¹¹⁵In of atom 32", "neighbours": "O at 2.06, 2.08, 2.15, 2.31 and 2.35 Å; nearest metal Zn at 2.94 Å", "from_the_defect_Å": 5.23, "in_the_perfect_film": "O at 2.06, 2.09, 2.18, 2.30 and 2.31 Å; nearest metal Zn at 2.93 Å", "moved_from_there_Å": 0.06, "spin_in_s,_p_and_d": {"r²SCAN": "0.003 0.001 0.000", "LAK": "0.002 0.001 0.000", "HSE06": "0.003 0.001 0.000"}, "isotropic_coupling_MHz": {"r²SCAN": 77.9, "LAK": 57.7, "HSE06": 71.4}, "principal_values_MHz": {"r²SCAN": [76.9, 77.3, 79.6], "LAK": [56.7, 57.1, 59.3], "HSE06": [70.3, 70.7, 73.3]}}], "ESR_pattern's_standard_deviation_mT": {"whole": {"r²SCAN": 179.2, "LAK": 178.0, "HSE06": 197.8}, "without_the_nucleus_that_adds_most": {"r²SCAN": 17.5, "LAK": 13.3, "HSE06": 15.8}}, "run_times": ["r²SCAN single point with spin, and hyperfine couplings, in VASP (161 atoms): 1,409 s on 16 vCPUs (Intel Xeon).", "LAK single point with spin, and hyperfine couplings, in VASP (161 atoms): 2,436 s on 16 vCPUs (AMD EPYC).", "HSE06 single point with spin, and hyperfine couplings, in VASP (161 atoms): 3,731 s on 32 vCPUs (AMD EPYC)."]}